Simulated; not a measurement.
{"series": "Core levels after a step on β-Si₃N₄(0001) with 6.0 NH₂ and 6.0 NH per nm²: MEt₃ binds at N–H and loses Et as C₂H₆", "what_changes": "the central atom M", "about": "These values are gathered from the members' own records, and the series may have further members that aren't given here. A pair of members is compared in the methods that have both. The methods disagree on it if two put it in opposite orders, each by more than any stated margin, and it's otherwise too close to tell if one is within that margin. Signs are counted likewise. A percentage is null where the mean size is within the margin. Agreement between methods doesn't show that they're right.", "quantities": [{"quantity": "C 1s binding energy from the clean face's vacuum level, in eV", "methods_and_checks": ["Plane-wave PAW DFT in VASP 6.6.1, as the difference of total energies with and without a core hole, corrected on a surface for the hole's periodic images. Each functional takes the same structure, which r²SCAN+rVV10 in our DFT code relaxed, mostly from a learned potential's proposal. Each element's binding energies are tied to one measured line, so the functionals' agreement on their size shows little, and it's their changes between members that test them. The runs have a frozen core, and on our test molecules r²SCAN's 2p shifts of Al, Si, P and S were on average 6 to 7% larger than all-electron PySCF's, by up to 0.6 eV, and some metals' were off by as large a share or more. A small shift whose initial- and final-state parts nearly cancel can be off by a larger one. A member with unlike atoms of an element gives the sort that its note names. Unless the quantity names an element, that atom can be of another element from one member to the next, as the one that binds comes first. Outside metals each face has its own zero, its vacuum level, so a change of binding energy between faces includes that of their potentials, and spectra wouldn't show it as it stands. Members can differ in their site and coverage, and their own records have the known errors."], "members": [{"member": "Al (monomer)", "note": "1s of C in C4H10Al, bonded to 2 H, C and Al; its sort is unchecked against measurements", "r²SCAN": 286.82, "HSE06": 286.85, "PBEsol": 286.95}, {"member": "Ga", "note": "1s of C in C4H10Ga, bonded to 2 H, C and Ga; its sort is unchecked against measurements", "r²SCAN": 287.25, "HSE06": 287.27, "PBEsol": 287.38}], "agreement": {"margin": 0.1, "all methods": {"on_each_member's_sign": {"agree": 2, "disagree": 0}, "on_each_pair's_order": {"agree": 1, "disagree": 0}}, "HSE06 against r²SCAN": {"on_each_member's_sign": {"agree": 2, "disagree": 0}, "on_each_pair's_order": {"agree": 1, "disagree": 0}, "mean_difference": 0.025, "mean_absolute_difference_as_percent_of_the_mean_size": 0.0, "mean_absolute_difference_in_changes_between_members_as_percent_of_their_mean_size": 2.3}, "PBEsol against r²SCAN": {"on_each_member's_sign": {"agree": 2, "disagree": 0}, "on_each_pair's_order": {"agree": 1, "disagree": 0}, "mean_difference": 0.13, "mean_absolute_difference_as_percent_of_the_mean_size": 0.0, "mean_absolute_difference_in_changes_between_members_as_percent_of_their_mean_size": 0.0}}}, {"quantity": "shift from the substrate's own line, of a surface atom that the species has changed, in eV", "methods_and_checks": ["Plane-wave PAW DFT in VASP 6.6.1, as the difference of total energies with and without a core hole, corrected on a surface for the hole's periodic images. Each functional takes the same structure, which r²SCAN+rVV10 in our DFT code relaxed, mostly from a learned potential's proposal. Each element's binding energies are tied to one measured line, so the functionals' agreement on their size shows little, and it's their changes between members that test them. The runs have a frozen core, and on our test molecules r²SCAN's 2p shifts of Al, Si, P and S were on average 6 to 7% larger than all-electron PySCF's, by up to 0.6 eV, and some metals' were off by as large a share or more. A small shift whose initial- and final-state parts nearly cancel can be off by a larger one. A member with unlike atoms of an element gives the sort that its note names. Unless the quantity names an element, that atom can be of another element from one member to the next, as the one that binds comes first. Outside metals each face has its own zero, its vacuum level, so a change of binding energy between faces includes that of their potentials, and spectra wouldn't show it as it stands. Members can differ in their site and coverage, and their own records have the known errors."], "members": [{"member": "Al (monomer)", "note": "1s of surface N bonded to 2 Si, and to Al of the species; its sort is unchecked against measurements", "r²SCAN": -0.6, "HSE06": -0.59, "PBEsol": -0.57}, {"member": "Ga", "note": "1s of surface N bonded to 2 Si, and to Ga of the species; its sort is unchecked against measurements", "r²SCAN": -0.42, "HSE06": -0.4, "PBEsol": -0.37}], "agreement": {"margin": 0.1, "all methods": {"on_each_member's_sign": {"agree": 2, "disagree": 0}, "on_each_pair's_order": {"agree": 1, "disagree": 0}}, "HSE06 against r²SCAN": {"on_each_member's_sign": {"agree": 2, "disagree": 0}, "on_each_pair's_order": {"agree": 1, "disagree": 0}, "mean_difference": 0.015, "mean_absolute_difference_as_percent_of_the_mean_size": 2.9, "mean_absolute_difference_in_changes_between_members_as_percent_of_their_mean_size": 5.6}, "PBEsol against r²SCAN": {"on_each_member's_sign": {"agree": 2, "disagree": 0}, "on_each_pair's_order": {"agree": 1, "disagree": 0}, "mean_difference": 0.04, "mean_absolute_difference_as_percent_of_the_mean_size": 7.8, "mean_absolute_difference_in_changes_between_members_as_percent_of_their_mean_size": 11.1}}}]}